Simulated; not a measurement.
{"formula": "Mg6AgSn", "space_group": "P-6m2", "property": "orbital make-up of the electronic states", "method": {"name": "r²SCAN, with Löwdin's projections of the states", "program": "our DFT code", "known_error": "In our tests on 61 crystals, our DFT code and VASP agreed within 0.05 eV on a centre and 1 point on a share nine times in ten, but another choice of orbitals often changes a share by 10 to 60% of itself, and typically moves a centre by 0.1 eV, or by 0.3 for an early metal's d and 0.7 for a metal's p."}, "notes": ["Our DFT code projects the states on free atoms' orbitals, made orthogonal by Löwdin's method, and our own script averages over energy, so counts and shares are approximate.", "A shell's centre is the mean energy of the middle 80% of its filled states, over all its element's atoms, and its marks are the means around their 10% and 90% points. Its count includes its share of the bonds, so a formally empty shell has one too.", "Energies are from the Fermi level, and states are counted down to −12 eV, or −17 for Sn 5s and Sn 5p. A shell may have gaps between its marks, so its centre is a mean and needn't be a level. Weight in a distant band can pull a mark far out, and the centre too.", "Densities of states are of both spins, and are converged to about 5%, except beside narrow peaks and in dips. Those at the Fermi level are averaged over about 0.1 eV, so beside a steep edge they take in its tail.", "These states are calculated without spin–orbit coupling, which would split Sn 5p."], "caution": "Some of these results are doubtful; see the notes after them.", "structure": {"cell": {"a": 6.21, "c": 5.038}, "sites": [["Mg", "3j", 0.5012, 0.4988, 0], ["Mg", "3k", 0.8377, 0.1623, 0.5], ["Ag", "1a", 0, 0, 0], ["Sn", "1d", "1/3", "2/3", 0.5]], "relaxed_in": "r²SCAN", "starting_structure": "a calculated one from the Alexandria database"}, "values": {"filled_shells": {"Ag 4d": {"electrons_per_atom": 9.9, "centre_eV": -5.2, "lower_mark_eV": -5.4, "upper_mark_eV": -4.8}, "Sn 5s": {"electrons_per_atom": 1.8, "centre_eV": -7.69, "lower_mark_eV": -9.1, "upper_mark_eV": -2.8}, "Sn 5p": {"electrons_per_atom": 4.2, "centre_eV": -3.14, "lower_mark_eV": -5.6, "upper_mark_eV": -0.9}}, "states_at_the_fermi_level_per_eV_per_atom": 0.3, "mean_states_per_eV_per_atom_in_ranges_from_the_fermi_level": {"−1.5 to 0 eV": 0.34, "−0.3 to 0 eV": 0.3, "0 to 0.3 eV": 0.34, "0 to 1.5 eV": 0.36}, "shares_at_the_fermi_level_percent": {"Sn 5p": 21, "Sn 5s": 2, "Ag 4d": 1, "the rest": 76}, "states_at_the_fermi_level_per_eV_per_atom_of_its_element": {"Ag 4d": 0.026, "Sn 5s": 0.039, "Sn 5p": 0.52}}, "ground_state": {"method": "r²SCAN", "program": "our DFT code", "energy_above_hull_meV_per_atom": 70, "magnetic_order": "none"}, "notes_on_the_results": {"notes": ["Within 1.5 eV of the Fermi level the density of states, per eV and atom and averaged over about 0.1 eV, is highest (0.46) at +1.35 eV. Within 1.5 eV of the Fermi level it is lowest (0.27) at +0.90 eV.", "The rest of the states lies in shells that aren't named, such as most elements' outer s, or in no orbital, as between the atoms. At the Fermi level it is so large that the named shells are a poor description. Most metals' empty p shells aren't projected on, so their neighbours' counts and shares take in part of that weight."]}, "run_times": {"this_property": ["Our DFT code, r²SCAN single point with density of states (8 atoms, 7×7×7 k-mesh, 1,872-point k-mesh for the density of states): 54 s on 4 vCPUs (Intel Xeon)."]}}